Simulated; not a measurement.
{"formula": "CaAl2SiO4(OH)4", "space_group": "I4_1/a", "property": "phonon spectrum", "method": {"name": "harmonic phonons by finite displacements in r²SCAN", "program": "The DFT code for the forces and phonopy 4.13 for the interpolation, with our own scripts for the force constants and sums", "known_error": "In our tests of r²SCAN on insulators without moments, the highest optical frequency at Γ, without any longitudinal shift, was typically 1.3% from the measured one (91 crystals) and the entropy at 298 K 1.2% (62), with nine in ten within about 6 and 4%, but one soft polar mode was 30% too low."}, "notes": ["The force constants are from frozen waves at 4 distinct wavevectors, on a superlattice that is at least 9 Å across.", "The LO–TO splitting is from Born charges and ε∞ found by perturbation theory with r²SCAN.", "The optical frequencies at Γ are without the shift of the longitudinal modes.", "On a superlattice under 10 Å across the displacements may be off by 5% or more, since it has few of the long waves on which they rest.", "The sums over the modes are given whether or not the crystal survives to each temperature, and leave out anharmonicity and thermal expansion.", "An instability between the calculated wavevectors could be missed, as could a weak one to a uniform strain.", "The Debye temperature is that of a Debye spectrum with the same mean frequency, and can lie far from the usual one, which rests on the sound waves.", "The dispersion's lines are in the reciprocal axes of the conventional cell, and run from Γ up to the wave that doubles the primitive cell. A point with * is interpolated, which is least sure for the lowest branches, and can make a real mode imaginary. At ζ = 0 the longitudinal modes have their shift for that direction. On a superlattice under 10 Å across, a low mode with * can be off by half or more, as one was in our test of HfVGe. Only the lowest and the highest modes are listed, and … stands for the rest.", "Wavevectors q are in the reciprocal axes of the conventional cell.", "The remaining notes are on the crystal's structure and ground state.", "The gap in r²SCAN is typically 20 to 30% too narrow, by our tests."], "values": {"has_imaginary_modes": false, "highest_frequency_cm-1": 3779, "optical_frequencies_at_gamma_cm-1": [89, 89, 126, 126, 181, 181, 186, 186, 207, 226, 230, 230, 236, 247, 260, 260, 300, 300, 302, 306, 306, 324, 324, 341, 351, 351, 360, 377, 377, 394, 396, 402, 407, 416, 428, 433, 433, 433, 433, 456, 460, 463, 463, 463, 477, 485, 485, 497, 508, 519, 534, 545, 555, 564, 573, 577, 577, 588, 588, 622, 622, 647, 647, 648, 721, 721, 753, 825, 827, 840, 840, 847, 847, 876, 901, 922, 922, 925, 928, 928, 941, 968, 998, 1040, 1064, 3750, 3751, 3754, 3754, 3756, 3757, 3769, 3769], "highest_longitudinal_frequency_at_gamma_cm-1": 3778, "frequencies_at_zone_boundary_cm-1": {"q = (0, 0, 1)": [52, 52, 81, 81, 116, 116, 116, 116, 179, 179, 182, 182, 234, 234, 253, 253, 273, 273, 286, 286, 288, 288, 314, 314, 314, 314, 340, 340, 357, 357, 391, 391, 394, 394, 408, 408, 409, 409, 427, 427, 446, 446, 456, 456, 465, 465, 486, 486, 489, 489, 519, 519, 529, 529, 555, 555, 568, 568, 573, 573, 594, 594, 617, 617, 648, 648, 720, 720, 755, 755, 826, 826, 840, 840, 847, 847, 887, 887, 921, 921, 928, 928, 956, 956, 997, 997, 1062, 1062, 3750, 3750, 3754, 3754, 3757, 3757, 3769, 3769], "q = (1/2, 0, 1/2)": [104, 118, 122, 140, 143, 160, 182, 189, 202, 204, 207, 221, 225, 236, 236, 243, 254, 257, 268, 285, 288, 291, 292, 304, 307, 315, 319, 335, 339, 355, 374, 378, 382, 389, 394, 396, 419, 422, 434, 443, 448, 448, 456, 460, 468, 468, 482, 490, 501, 508, 510, 516, 517, 526, 540, 548, 550, 556, 580, 584, 591, 596, 600, 619, 657, 679, 683, 693, 701, 794, 794, 804, 841, 842, 846, 854, 908, 908, 911, 911, 937, 938, 957, 970, 992, 1014, 1014, 1047, 3751, 3751, 3754, 3755, 3756, 3762, 3763, 3778], "q = (1/2, 1/2, 0)": [133, 133, 140, 140, 176, 176, 186, 186, 201, 201, 214, 214, 237, 237, 250, 250, 257, 257, 272, 272, 283, 283, 304, 304, 312, 312, 323, 323, 344, 344, 347, 347, 357, 357, 392, 392, 396, 396, 447, 447, 463, 463, 472, 472, 473, 473, 492, 492, 504, 504, 511, 511, 522, 522, 555, 555, 560, 560, 567, 567, 625, 625, 631, 631, 646, 646, 648, 648, 771, 771, 772, 772, 843, 843, 857, 857, 925, 925, 927, 927, 960, 960, 961, 961, 999, 999, 1001, 1001, 3754, 3754, 3754, 3754, 3763, 3763, 3763, 3763]}, "dispersion_cm-1": {"(ζ, 0, 0)": {"ζ = 0": [0, 0, 0, 89, 89, 126, 128, 181, 183, 186, 186, 207, 226, 230, 236, 246, 247, 260, 260, 300, 300, "…", 3754, 3754, 3756, 3757, 3769, 3778], "ζ = 1/2*": [104, 118, 122, 140, 143, 161, 181, 189, 203, 204, 207, 221, 225, 236, 237, "…", 3755, 3756, 3762, 3763, 3778], "ζ = 1": [52, 52, 81, 81, 116, 116, 116, 116, 179, 179, 182, 182, 234, 234, 253, 253, 273, 273, 286, 286, 288, 288, 313, 313, 314, 314, 340, 340, 357, 357, "…", 1062, 1062, 3750, 3750, 3754, 3754, 3757, 3757, 3769, 3769]}, "(ζ, ζ, 0)": {"ζ = 0": [0, 0, 0, 89, 89, 126, 128, 181, 183, 186, 186, 207, 226, 230, 236, 246, 247, 260, 260, 300, 300, "…", 3754, 3754, 3756, 3757, 3769, 3778], "ζ = 1/4*": [98, 108, 121, 144, 153, 160, 163, 185, 186, 198, 202, 219, 221, 227, 234, "…", 3754, 3757, 3758, 3770, 3773], "ζ = 1/2": [133, 133, 140, 140, 176, 176, 186, 186, 201, 201, 214, 214, 237, 237, 250, 250, 257, 257, 272, 272, 283, 283, 304, 304, 312, 312, 323, 323, 344, 344, "…", 1001, 1001, 3754, 3754, 3754, 3754, 3763, 3763, 3763, 3763]}, "(0, 0, ζ)": {"ζ = 0": [0, 0, 0, 89, 89, 126, 126, 181, 181, 186, 186, 207, 226, 230, 230, 247, 259, 260, 260, 300, 300, 302, 306, 306, 324, "…", 3751, 3754, 3754, 3757, 3757, 3769, 3769], "ζ = 1/2*": [33, 33, 59, 86, 86, 122, 122, 168, 179, 179, 184, 184, 232, 232, 248, 257, 258, 266, 266, 293, 293, 303, 311, 311, "…", 3751, 3754, 3754, 3757, 3757, 3769, 3769], "ζ = 1": [52, 52, 81, 81, 116, 116, 116, 116, 179, 179, 182, 182, 234, 234, 253, 253, 273, 273, 286, 286, 288, 288, 313, 313, 314, 314, 340, 340, 357, 357, "…", 1062, 1062, 3750, 3750, 3754, 3754, 3757, 3757, 3769, 3769]}}, "density_of_states": {"bin_width_cm-1": 200, "percent_of_modes": [10, 26, 27, 10, 15, 3, 0, 0, 0, 0, 0, 0, 0, 0, 0, 0, 0, 0, 8]}, "mean_frequency_cm-1": 776, "mean_frequency_by_element_cm-1": {"Ca": 226, "Al": 431, "H": 1689, "Si": 591, "O": 497}, "debye_temperature_of_the_mean_frequency_K": 1488, "widest_gap_cm-1": 2686, "branch_groups": [{"branches": 72, "range_cm-1": [0, 827], "kinetic_energy_percent": {"O": 57, "Al": 16, "H": 13}}, {"branches": 4, "range_cm-1": [840, 869], "kinetic_energy_percent": {"H": 63, "O": 33}}, {"branches": 12, "range_cm-1": [876, 1064], "kinetic_energy_percent": {"O": 44, "H": 37, "Si": 18}}, {"branches": 8, "range_cm-1": [3750, 3779], "kinetic_energy_percent": {"H": 94}}], "zero_point_energy_meV_per_atom": 144.3, "vibrational_free_energy_meV_per_atom": {"50 K": 144, "100 K": 144, "200 K": 139, "298 K": 130, "600 K": 74, "1000 K": -48}, "vibrational_entropy_J_per_K_mol_atoms": {"50 K": 0.3, "100 K": 1.8, "200 K": 6.5, "298 K": 11.4, "600 K": 23.6, "1000 K": 34.4}, "isochoric_heat_capacity_J_per_K_mol_atoms": {"50 K": 0.9, "100 K": 3.9, "200 K": 10.2, "298 K": 14.4, "600 K": 19.9, "1000 K": 21.9}, "isochoric_specific_heat_at_298_K_J_per_g_K": 0.907, "mean_on_site_force_constant_N_per_m": {"Ca": 139, "Al": 349, "H": 287, "Si": 730, "O": 384}, "rms_displacement_along_one_axis_at_298_K_Å": {"Ca": 0.075, "Al": 0.067, "H": 0.156, "Si": 0.061, "O": 0.08}, "rms_displacement_along_one_axis_at_0_K_Å": {"Ca": 0.046, "Al": 0.044, "H": 0.138, "Si": 0.04, "O": 0.055}, "rms_displacement_by_axis_at_298_K_Å": {"Ca": {"c": 0.072, "perpendicular to c": 0.076}, "Al": {"c": 0.064, "perpendicular to c": 0.069}, "H": {"c": 0.183, "perpendicular to c": 0.141}, "Si": {"c": 0.061, "perpendicular to c": 0.061}, "O": {"c": 0.081, "perpendicular to c": 0.079}}}, "structure": {"origin_choice": 2, "cell": {"a": 4.941, "c": 23.204}, "sites": [["Ca", "4a", 0, 0.25, 0.125], ["Al", "8e", 0, 0.25, 0.2846], ["H", "16f", 0.1175, 0.0635, 0.4665], ["Si", "4b", 0, 0.25, 0.625], ["O", "16f", 0.1312, 0.4951, 0.6634], ["O", "16f", 0.1704, 0.061, 0.22]], "relaxed_in": "r²SCAN", "starting_structure": "a measured one from the Crystallography Open Database"}, "ground_state": {"method": "r²SCAN", "program": "dft", "energy_above_hull_meV_per_atom": 4, "magnetic_order": "none"}, "notes_on_the_results": {"notes": ["The zone's boundary is listed only where a wave doubles the cell. The softest mode there has 51% of its kinetic energy on O, 18% on Ca, 17% on Al and 12% on Si, and moves the atoms mostly perpendicular to c."]}, "run_times": {"this_property": ["r²SCAN single point (32 atoms, 72 k-points): 19 s on 4 vCPUs (AMD EPYC).", "r²SCAN single point, 111 runs: from 9 s (32 atoms, 72 k-points) to 36 s (64 atoms, 36 k-points) on 16 vCPUs (AMD EPYC), summing to 41 min.", "r²SCAN DFPT permittivity and Born charges with their ground state (32 atoms, 49 k-points, further k-points of its own for the field's response): 10 s on 16 vCPUs (AMD EPYC).", "phonopy, phonon spectrum and thermal properties from given force constants (32 atoms): 17 s on 4 vCPUs (AMD EPYC).", "phonopy, phonon density of states from given force constants (32 atoms): 8 s on 4 vCPUs (AMD EPYC).", "phonopy, phonon dispersion from given force constants (32 atoms): 3 s on 4 vCPUs (AMD EPYC).", "Together these used 11 vCPU-hours."]}}